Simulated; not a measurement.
{"formula": "MnRu", "space_group": "Pm-3m", "property": "magnetic moments under pressure", "method": {"name": "r²SCAN, from cells of slightly less and more volume with the shape and atoms relaxed, at 0 K", "program": "dft", "known_error": "In our tests of r²SCAN on three strongly magnetic metals, the net moment's fall with pressure was within 12% of the measured one in two of them, but three times too small in YFe₂, and in 29 crystals whose d ln m/d ln V was 1 or more, another meta-GGA found no magnetic order in half, and typically differed by a factor of two in the rest."}, "notes": ["r²SCAN can give V, Cr or Mn moments that are too large, or that the real metal lacks, and may then make it far too soft. In one test, on ten metals in which a third or more of the atoms were of those elements and had at least 1 μB, three bulk moduli were 24 to 43% below the measured ones, and the rest within 18%.", "The remaining notes are on the crystal's structure and ground state.", "r²SCAN can give a metal moments that are too large, or that the real one lacks, and can choose the wrong order.", "r²SCAN's large moments on Mn made several metals' volumes over 5% too large in our tests."], "caution": "The crystal's structure or ground state is in some doubt; see the notes after the results.", "structure": {"cell": {"a": 2.994}, "sites": [["Mn", "1a", 0, 0, 0], ["Ru", "1b", 0.5, 0.5, 0.5]], "relaxed_in": "r²SCAN", "starting_structure": "a calculated one from the Alexandria database"}, "values": {"log_moment_slope_with_log_volume": 1.05, "hydrostatic_bulk_modulus_GPa": 206}, "ground_state": {"method": "r²SCAN", "program": "dft", "energy_above_hull_meV_per_atom": 0, "magnetic_order": "ferromagnetic"}, "notes_on_the_results": {"notes": ["With 2% less and more volume (steps of 0.02 in ln V), and the shape and atoms relaxed, in the same magnetic order, the pressure changes by +4.33 and −3.90 GPa, which is a bulk modulus of 206 GPa.", "The integral of the spin density's size, which is 2.00 μB per atom, changes by −2.08% when squeezed and by +2.12% when stretched, so d ln m/d ln V is 1.05. The net moment changes by −0.007 and +0.007 μB per formula unit.", "The remaining notes are on the crystal's structure and ground state.", "The crystal's relaxation moved far from the starting structure.", "The crystal's relaxation began in space group Pmma with 4 atoms in the primitive cell, and ended within 0.03 Å of the higher symmetry of space group Pm-3m."]}, "run_times": {"this_property": ["r²SCAN relaxation in a fixed cell, 5 runs (4 atoms, 3,872 k-points, spin-polarised, 1 step): 11 to 23 s each on 16 vCPUs (Intel Xeon), summing to 89 s."]}}